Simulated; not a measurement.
{"material": "La3Pt4", "space_group": "R-3 (148)", "method": "Plane-wave PAW DFT in our DFT code, on a perfect, fully ordered crystal, which may really be disordered, or stable only at another pressure or temperature. The main method, r²SCAN, relaxed it at 0 K within its space group, and searched its primitive cell for a lower electronic or magnetic state. Its Fermi surface is in r²SCAN, PBEsol, LAK (the meta-GGA of Lebeda, Aschebrock and Kümmel), HSE06 and r²SCAN with spin–orbit coupling, all from that structure and any moments, with no further search. Spin–orbit coupling is left out unless it's named. The interpolated bands were cut into sheets at a row of energies, for a thermal mean at 295 K, and Chambers's formula was summed over the electrons' semiclassical orbits on them, without magnetic breakdown. Except in any section on phonons, the scattering isn't calculated. Every state is assumed to have either the same mean free path λ or the same relaxation time, whose size then cancels from the weak-field Hall coefficient. In r²SCAN, PBEsol, LAK, HSE06 and r²SCAN with spin–orbit coupling the sheets are the program's coarser ones, since the run with the usual ones failed. The Hall tensors for assumed scattering in r²SCAN, PBEsol, LAK, HSE06 and r²SCAN with spin–orbit coupling, at 295 K, and any bands' parts of them, come instead from further runs, in which our own code summed the weak-field limit of Chambers's formula over the sheets' triangles, with no orbits. Those sheets were cut at the usual accuracy.", "definitions": "The Hall tensor R is that of E = (R B) × J, and is negative for electrons. Its mean is a third of its trace. The Hall density is 1/|eR|, from that mean, and counts the carriers only for a single round pocket. ρλ is the resistivity times an equal path, and its mean is that of the mean conductivity. The Hall mobility is the size of the mean R over the mean resistivity, so in an anisotropic metal it mixes directions. It's left out where the anisotropy is extreme, or puts it above the mobility for every choice of axes. The ballistic conductance is per area of the named plane. x lies along a, y in the plane of a and b, and z at right angles to both.", "tests": "Our tests, as shares of a Hall tensor's largest component (or of 0.5e-10 m³/C, if that is more), for assumed scattering: in the main method, finer meshes and sheets moved about 4,000 metals' tensors at 0 K by a median 0.3%, about one in 100 by over 10%, and the worst by 56%. Our own sum over the triangles stands in for the orbits where the usual sheets failed, where ρλ differs over tenfold between directions, or where the tensors at 0 and 295 K lie very far apart. In PBEsol, VASP with BoltzTraP2 repeated 131 cells of up to 8 atoms within a median 2.5% for equal paths and 5% for equal times, though a tenth were over about 20% off, and the worst 73%. The finer settings moved the mean transverse magnetoresistance at 100 T nm by a median 0.3% of itself and up to 20%, where it's over 0.001%. HSE06's k-mesh is twice as coarse as the others', and neither it nor the phonons' meshes were tested.", "lab_check": "Our Hall coefficients missed their lab check, which was fixed beforehand for equal paths. In 15 nonmagnetic compounds at room temperature, two of them silicides and none an aluminide, the main method's differed from the measured ones by a median 59%, with one sign wrong, and 5 of 14 elements' signs were wrong too. For equal times the compounds' differed by 57%, with no sign wrong. With the phonons' own scattering they differed by 39%, with no sign wrong, in the 14 that gave a value. Most of the measurements are of films or were read off figures, and three doubtful ones were left out. Other studies of three of our worst misses, which we looked for only afterwards, differ from those used by up to tenfold and lie nearer to ours, so these figures may overstate our errors up to twofold.", "series": ["The La–Pt system: Hall coefficients"], "doubts": ["Some of these results are doubtful; see the notes after them."], "with_the_phonons'_scattering": "Its phonons weren't calculated, so its stability is unchecked too.", "Hall_coefficient_at_295_K_for_assumed_scattering_1e-10_m3_C": {"r²SCAN": {"equal_mean_free_paths": {"field along a": -5.03, "field along c": 7.24, "mean": -0.938}, "equal_relaxation_times": {"field along a": 2.08, "field along c": 12.1, "mean": 5.43}}, "PBEsol": {"equal_mean_free_paths": {"field along a": -4.64, "field along c": 6.26, "mean": -1.01}, "equal_relaxation_times": {"field along a": 1.74, "field along c": 10.5, "mean": 4.64}}, "LAK": {"equal_mean_free_paths": {"field along a": -5.94, "field along c": 6.21, "mean": -1.89}, "equal_relaxation_times": {"field along a": 1.84, "field along c": 12.2, "mean": 5.31}}, "HSE06": {"equal_mean_free_paths": {"field along a": -3.98, "field along c": 5.09, "mean": -0.956}, "equal_relaxation_times": {"field along a": 1.47, "field along c": 10.3, "mean": 4.41}}, "r²SCAN with spin–orbit coupling": {"equal_mean_free_paths": {"field along a": -5.23, "field along c": 6.53, "mean": -1.31}, "equal_relaxation_times": {"field along a": -2.15, "field along c": 7.97, "mean": 1.22}}}, "its_mean_for_equal_paths": {"sign": "All 5 methods with a value have it negative, though they share that assumption.", "range_across_methods_1e-10_m3_C": 0.952, "as_percent_of_their_mean_size": 78.0, "equal_times_give_the_opposite_sign_in": ["r²SCAN", "PBEsol", "LAK", "HSE06", "r²SCAN with spin–orbit coupling"]}, "by_band_in_r²SCAN_for_equal_paths": {"about": "The bands near the Fermi level, upwards in energy, but for those with next to no part. Two that a screw axis sticks together on a face of the zone count as one.", "bands": [{"percent_of_the_conductivity": 7.4, "part_of_the_mean_Hall_coefficient_1e-10_m3_C": 3.1}, {"percent_of_the_conductivity": 31.3, "part_of_the_mean_Hall_coefficient_1e-10_m3_C": 0.908}, {"percent_of_the_conductivity": 60.4, "part_of_the_mean_Hall_coefficient_1e-10_m3_C": -3.44}, {"percent_of_the_conductivity": 0.8, "part_of_the_mean_Hall_coefficient_1e-10_m3_C": -1.5}]}, "magnetoresistance": {"about": "The rise of the resistivity in a field, in % and to no finer than 0.001, for equal paths. It depends only on the field times the path. A mean is over fields and currents along x, y and z. These values have no lab check.", "transverse_mean": {"r²SCAN": {"100 T nm": 3.3, "1000 T nm": 83.0}, "PBEsol": {"100 T nm": 3.3, "1000 T nm": 83.0}, "LAK": {"100 T nm": 3.1, "1000 T nm": 79.0}, "HSE06": {"100 T nm": 3.0, "1000 T nm": 80.0}, "r²SCAN with spin–orbit coupling": {"100 T nm": 2.9, "1000 T nm": 85.0}}, "longitudinal_mean": {"r²SCAN": {"100 T nm": 1.8, "1000 T nm": 35.0}, "PBEsol": {"100 T nm": 1.8, "1000 T nm": 35.0}, "LAK": {"100 T nm": 1.7, "1000 T nm": 33.0}, "HSE06": {"100 T nm": 1.8, "1000 T nm": 36.0}, "r²SCAN with spin–orbit coupling": {"100 T nm": 1.6, "1000 T nm": 34.0}}, "in_r²SCAN_at_100_T_nm": {"field along x": {"current along x": 2.3, "current along y": 4.5, "current along z": 1.2}, "field along y": {"current along x": 4.5, "current along y": 2.3, "current along z": 1.2}, "field along z": {"current along x": 4.1, "current along y": 4.1, "current along z": 0.75}}}, "Fermi_surface": {"r²SCAN": {"rho_lambda_1e-16_ohm_m2": {"along a": 37.7, "along c": 20.9, "mean": 29.7}, "mean_speed_1e5_m_s": 3.72, "ballistic_conductance_1e15_S_m2": {"(0001)": 0.318, "(10-10)": 0.219, "(11-20)": 0.217, "(10-11)": 0.299}}, "PBEsol": {"rho_lambda_1e-16_ohm_m2": {"along a": 37.7, "along c": 20.7, "mean": 29.6}, "mean_speed_1e5_m_s": 3.65, "ballistic_conductance_1e15_S_m2": {"(0001)": 0.321, "(10-10)": 0.22, "(11-20)": 0.218, "(10-11)": 0.302}}, "LAK": {"rho_lambda_1e-16_ohm_m2": {"along a": 37.8, "along c": 21.5, "mean": 30.2}, "mean_speed_1e5_m_s": 3.7, "ballistic_conductance_1e15_S_m2": {"(0001)": 0.31, "(10-10)": 0.218, "(11-20)": 0.216, "(10-11)": 0.293}}, "HSE06": {"rho_lambda_1e-16_ohm_m2": {"along a": 37.4, "along c": 19.6, "mean": 28.7}, "mean_speed_1e5_m_s": 4.33, "ballistic_conductance_1e15_S_m2": {"(0001)": 0.335, "(10-10)": 0.225, "(11-20)": 0.222, "(10-11)": 0.315}}, "r²SCAN with spin–orbit coupling": {"rho_lambda_1e-16_ohm_m2": {"along a": 43.2, "along c": 21.1, "mean": 32.0}, "mean_speed_1e5_m_s": 3.13, "ballistic_conductance_1e15_S_m2": {"(0001)": 0.306, "(10-10)": 0.195, "(11-20)": 0.193, "(10-11)": 0.287}}}, "at_0_K": {"Hall_coefficient_1e-10_m3_C": {"r²SCAN": {"equal_mean_free_paths": {"field along a": -4.24, "field along c": 15.8, "mean": 2.43}, "equal_relaxation_times": {"field along a": 1.9, "field along c": 16.8, "mean": 6.86}}}, "largest_change_of_a_component_with_finer_meshes_and_sheets_in_r²SCAN": {"equal_mean_free_paths": {"1e-10_m3_C": 0.017, "percent_of_the_largest_component": 0.1}, "equal_relaxation_times": {"1e-10_m3_C": 0.045, "percent_of_the_largest_component": 0.3}}}, "copper_calculated_likewise": {"Hall_coefficient_at_295_K_1e-10_m3_C": {"with_the_phonons'_scattering": {"r²SCAN": -0.399, "PBEsol": -0.389, "RPBE": -0.477}, "equal_mean_free_paths": {"r²SCAN": -0.357, "PBEsol": -0.358, "LAK": -0.35, "HSE06": -0.375}, "equal_relaxation_times": {"r²SCAN": -0.452, "PBEsol": -0.453, "LAK": -0.444, "HSE06": -0.472}}, "transverse_magnetoresistance_at_100_T_nm_percent": {"r²SCAN": 0.027, "PBEsol": 0.027, "LAK": 0.027, "HSE06": 0.028}}, "structure_in_r²SCAN": {"conventional_cell": {"lengths_A": [13.9462, 13.9462, 5.8205], "angles_deg": [90.0, 90.0, 120.0]}, "primitive_vectors_A": [[6.9731, 4.0259, 1.9402], [-6.9731, 4.0259, 1.9402], [0.0, -8.0518, 1.9402]], "fractional_sites": [["La", 0.2831, 0.408, 0.0327], ["La", 0.0327, 0.2831, 0.408], ["La", 0.408, 0.0327, 0.2831], ["La", 0.7169, 0.592, 0.9673], ["La", 0.9673, 0.7169, 0.592], ["La", 0.592, 0.9673, 0.7169], ["Pt", 0.0, 0.0, 0.0], ["Pt", 0.5, 0.5, 0.5], ["Pt", 0.4421, 0.7786, 0.9424], ["Pt", 0.9424, 0.4421, 0.7786], ["Pt", 0.7786, 0.9424, 0.4421], ["Pt", 0.5579, 0.2214, 0.0576], ["Pt", 0.0576, 0.5579, 0.2214], ["Pt", 0.2214, 0.0576, 0.5579]]}, "notes_on_the_results": {"doubts": ["In HSE06 the program warned of a possible lower state, with a gap or unpaired spins, though true metals can get that warning too. None was searched for.", "The mean Hall coefficient's sign depends on the scattering: r²SCAN's for equal paths is the opposite of that for equal times, and so may be wrong.", "In r²SCAN its bands' parts of the mean Hall coefficient for equal paths nearly cancel, so unequal scattering could change even its sign."]}, "run_times": ["r²SCAN relaxation of the crystal, with a search for lower electronic states, in our DFT code (14 atoms): 975 s on 32 vCPUs (AMD EPYC).", "r²SCAN Fermi sheets at 295 K, with their orbits in a magnetic field, in our DFT code, in which at least one calculation stopped for want of memory: 634 s on 16 vCPUs (Intel Xeon).", "r²SCAN Fermi sheets at 295 K, with their orbits in a magnetic field, in our DFT code (14 atoms): 143 s on 16 vCPUs (AMD EPYC).", "r²SCAN Fermi sheets at 0 K, with their orbits in a magnetic field, in our DFT code, 2 runs (14 atoms): 82 to 259 s each on 16 vCPUs (AMD EPYC).", "PBEsol Fermi sheets at 295 K, with their orbits in a magnetic field, in our DFT code, in which at least one calculation stopped for want of memory: 585 s on 16 vCPUs (Intel Xeon).", "PBEsol Fermi sheets at 295 K, with their orbits in a magnetic field, in our DFT code (14 atoms): 93 s on 16 vCPUs (AMD EPYC).", "LAK Fermi sheets at 295 K, with their orbits in a magnetic field, in our DFT code, in which at least one calculation stopped for want of memory: 551 s on 16 vCPUs (Intel Xeon).", "LAK Fermi sheets at 295 K, with their orbits in a magnetic field, in our DFT code (14 atoms): 217 s on 16 vCPUs (Intel Xeon).", "HSE06 Fermi sheets at 295 K, with their orbits in a magnetic field, in our DFT code, in which at least one calculation stopped for want of memory: 1,530 s on 16 vCPUs (Intel Xeon).", "HSE06 Fermi sheets at 295 K, with their orbits in a magnetic field, in our DFT code (14 atoms): 285 s on 16 vCPUs (Intel Xeon).", "r²SCAN with spin–orbit coupling Fermi sheets at 295 K, with their orbits in a magnetic field, in our DFT code, in which at least one calculation stopped for want of memory, 2 runs: 229 to 285 s each on 16 vCPUs (AMD EPYC, Intel Xeon).", "r²SCAN with spin–orbit coupling Fermi sheets at 295 K, with their orbits in a magnetic field, in our DFT code (14 atoms): 228 s on 32 vCPUs (Intel Xeon).", "r²SCAN Fermi sheets at 295 K, for the sum over their triangles, in our DFT code (14 atoms): 924 s on 16 vCPUs (AMD EPYC).", "PBEsol Fermi sheets at 295 K, for the sum over their triangles, in our DFT code (14 atoms): 1,471 s on 16 vCPUs (Intel Xeon).", "LAK Fermi sheets at 295 K, for the sum over their triangles, in our DFT code (14 atoms): 631 s on 16 vCPUs (AMD EPYC).", "HSE06 Fermi sheets at 295 K, for the sum over their triangles, in our DFT code (14 atoms): 1,276 s on 16 vCPUs (AMD EPYC).", "r²SCAN with spin–orbit coupling Fermi sheets at 295 K, for the sum over their triangles, in our DFT code, in which at least one calculation stopped for want of memory: 373 s on 16 vCPUs (Intel Xeon).", "r²SCAN with spin–orbit coupling Fermi sheets at 295 K, for the sum over their triangles, in our DFT code, in which at least one calculation stopped for want of memory (14 atoms): 507 s on 32 vCPUs (AMD EPYC).", "r²SCAN with spin–orbit coupling Fermi sheets at 295 K, for the sum over their triangles, in our DFT code (14 atoms): 1,573 s on 32 vCPUs (AMD EPYC)."]}